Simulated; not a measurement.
{"formula": "MnPd", "space_group": "P4/mmm", "property": "relaxed structure and ground state", "method": {"name": "r²SCAN", "program": "dft", "in_general": "The crystal is relaxed with density functional theory in a plane-wave PAW code, using r²SCAN, a meta-GGA functional, with spin. DFT starts from a learned potential's guess (PET-MAD or PET-OMat) where that lies near the starting structure, and from the starting structure too where the guess goes far. A few collinear magnetic orders are tried wherever a moment survives, and the relaxation keeps the starting symmetry unless such an order lowers it. All this is at 0 K, for perfectly ordered crystals, without zero-point energy, spin–orbit coupling, a Hubbard U or long-range dispersion forces.", "caveats": ["In our tests r²SCAN made most magnetic metals' net moments too large, a few by over half. A weak moment can be several times too large, and even a large one may not be real."]}, "notes": ["In our tests r²SCAN made most magnetic metals' net moments too large, a few by over half. A weak moment can be several times too large, and even a large one may not be real."], "structure": {"cell": {"a": 2.847, "c": 3.626}, "sites": [["Mn", "1a", 0, 0, 0], ["Pd", "1d", 0.5, 0.5, 0.5]], "relaxed_in": "r²SCAN", "starting_structure": "a calculated one from the Materials Project", "before_relaxation": {"space_group": "Pm-3m", "cell": {"a": 3.11}, "sites": [["Mn", "1a", 0, 0, 0], ["Pd", "1b", 0.5, 0.5, 0.5]]}}, "values": {"volume_Å3_per_atom": 14.69, "density_g_per_cm3": 9.12, "formation_energy_eV_per_atom": -0.545, "cohesive_energy_eV_per_atom": 4.21, "band_gap_eV": 0.0, "magnetic_order": "antiferromagnetic", "net_spin_moment_μB_per_formula_unit": 0.0, "largest_atomic_spin_moment_μB": 4.12}, "measured": ["Measured at an unlisted temperature: a = 2.877 Å and c = 3.585 Å (Philosophical Magazine, Serie 8 16, 1063, 1967; COD 1522067). The relaxed volume is 0.9% smaller."], "notes_on_the_results": {"notes": ["Relaxed MnPd: space group P4/mmm, 2 atoms in the primitive cell, 14.69 Å³ per atom, 9.12 g/cm³", "The crystal began in space group Pm-3m with 2 atoms in the primitive cell, and lost some of that symmetry.", "Neighbours: Mn has 8 Pd at 2.71 Å and 4 Mn at 2.85 Å [cuboctahedron]. Pd has 8 Mn at 2.71 Å and 4 Pd at 2.85 Å [cuboctahedron].", "Formation energy: −0.545 eV per atom, from antiferromagnetic δ-Mn (space group Im-3m, lower in r²SCAN than its usual form) and fcc Pd (space group Fm-3m, ferromagnetic in r²SCAN, unlike the real metal; the moments lower it by about 10 meV per atom).", "Magnetism: antiferromagnetic, with no net moment. Spins are opposed in all of the Mn–Mn pairs at 2.85 Å and in none at 3.63 Å. The spins form alternating (110) layers, 2.0 Å apart. The moments within atomic spheres, whose radii are about 0.4 of each atom's shortest bond and so grow with it, are Mn ±4.12 μB.", "This is the lowest state found from six collinear starts. On the structure relaxed from parallel spins, rougher runs with fewer k-points give the states these energies in meV per Mn, by the share of Mn–Mn pairs that are opposed: all at 3.11 Å, −7.0; parallel, 0; this order (2/3 at 3.11 Å), +6.1; half at 3.11 Å, +9.0. With each relaxed and with the full k-points, this state lies 170 meV per Mn below parallel spins. The order that is lowest in the list ends 158 meV per Mn above this one. The list leaves out further states, from +18.3 up.", "This order ends lower than in the list, after a relaxation that strains the crystal by up to 15.3%.", "Band gap (r²SCAN): none, so it is a metal. Its electrons could fill whole bands, but these overlap the next by at least 1.76 eV. The density of states at the Fermi level, averaged over about 0.1 eV, is 0.11 per eV per atom."]}, "run_times": {"this_calculation": ["r²SCAN single point, 9 runs (spin-polarised): from 2 s (2 atoms, 500 k-points) to 59 s (8 atoms, 512 k-points, light settings) on 4 vCPUs (Intel Xeon), summing to 3.1 min.", "r²SCAN relaxation, 6 runs (spin-polarised): from 16 s (4 atoms, 640 k-points, 3 steps) to 2.6 min (4 atoms, 576 k-points, 10 steps) on 4 vCPUs (Intel Xeon), summing to 7.9 min.", "r²SCAN relaxation, 3 runs (4 atoms, spin-polarised): from 11 s (15×15×15 k-mesh, 4 steps) to 64 s (3,388 k-points, 8 steps) on 16 vCPUs, summing to 97 s.", "r²SCAN single point with band energies (4 atoms, 3,528 k-points, bands at 328 k-points, spin-polarised): 11 s on 16 vCPUs (Intel Xeon).", "Together these used 73 vCPU-minutes."]}}